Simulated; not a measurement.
{"formula": "CrTa2O5N", "space_group": "P2_1", "property": "relaxed structure and formation energy", "method": {"name": "r²SCAN+U (U = 1 eV on Cr)", "program": "dft", "known_error": "On oxides and halides with a U in our tests, it missed measured formation enthalpies by 0.03 eV per atom and volumes by 1% on average. Its competing phases and elements may have used any of our builds. Put on one zero, their energies agreed within 0.13 meV per atom in nine of ten, but about one magnetic run in fifty ended in another state."}, "notes": ["A learned potential took the relaxation's first steps, and DFT finished it. No distortion of lower symmetry was looked for, except any that an order of spins or orbitals brings, so the crystal may be unstable against one.", "The values with spin–orbit coupling rest on a further run, with no atom moved and the spins started along c. All the others leave it out.", "The hull is built from a list of measured and predicted phases of these elements, in the same method. Most of those were relaxed by a learned potential and then loosely by DFT, which in a few left the potential's cell as it was.", "The energies of the metals with a U, and of O₂, F₂ and Cl₂, each have a shift that is fitted to measured formation enthalpies.", "A label such as Ta1 counts that element's sites, in the structure's order.", "In our tests on oxides, the gap in r²SCAN with a U missed measured ones by 0.5 eV on average, and was about as often too wide as too narrow.", "r²SCAN+U can choose the wrong magnetic order, or give one to a crystal that really has none."], "structure": {"cell": {"a": 4.703, "b": 4.696, "c": 9.168, "beta": 90.42}, "sites": [["Cr", "2a", 0.2473, 0, 0.2527], ["Ta", "2a", 0.2314, 0.0051, 0.9335], ["Ta", "2a", 0.2538, 0.9905, 0.5895], ["O", "2a", 0.0518, 0.1955, 0.4204], ["O", "2a", 0.0604, 0.1969, 0.7462], ["O", "2a", 0.4467, 0.8004, 0.422], ["O", "2a", 0.4472, 0.8071, 0.0867], ["O", "2a", 0.4533, 0.8026, 0.7431], ["N", "2a", 0.0523, 0.2012, 0.0888]], "relaxed_in": "r²SCAN+U (U = 1 eV on Cr)", "before_relaxation": {"source": "a calculated one from the Alexandria database", "space_group": "P2_1", "cell": {"a": 4.764, "b": 4.755, "c": 9.264, "beta": 90.47}, "sites": [["Cr", "2a", 0.2469, 0, 0.253], ["Ta", "2a", 0.2316, 0.0048, 0.9334], ["Ta", "2a", 0.2538, 0.9908, 0.5893], ["O", "2a", 0.0512, 0.1966, 0.4216], ["O", "2a", 0.0623, 0.1956, 0.7462], ["O", "2a", 0.4467, 0.8002, 0.4231], ["O", "2a", 0.4475, 0.8074, 0.0852], ["O", "2a", 0.4521, 0.8041, 0.7428], ["N", "2a", 0.0522, 0.2021, 0.087]]}}, "values": {"formation_energy_eV_per_atom": -2.612, "energy_above_hull_meV_per_atom": 47, "band_gap_eV": 1.94, "gap_is_direct": false, "least_direct_gap_eV": 2.01, "density_g_per_cm3": 8.33, "volume_Å3_per_atom": 11.25, "magnetic_order": "antiferromagnetic", "kind_of_order_is_decided_in_this_method": true, "net_moment_μB_per_formula_unit": 0.0, "formation_energy_with_spin_orbit_eV_per_atom": -2.609, "band_gap_with_spin_orbit_eV": 1.93, "dimensions_of_bonding": 3, "is_polar": true, "nearest_neighbours_Å": {"Ta–N": 1.9, "Ta–O": 1.9, "Cr–N": 1.99}, "neighbours": {"Cr": "1 N at 1.99 Å and 5 O at 2.00 to 2.04 Å [CrNO₅ octahedron, angles 81 to 99°]", "Ta1": "2 N at 1.90 and 1.96 Å and 4 O at 1.96 to 2.25 Å [TaN₂O₄ octahedron, uneven bonds, angles 74 to 104°]", "Ta2": "6 O at 1.90 to 2.05 Å [TaO₆ octahedron, angles 81 to 98°]", "O1, O3 and O4": "2 Ta at 1.96 to 2.08 Å and 1 Cr at 2.01 to 2.04 Å", "O2": "2 Ta at 1.96 and 2.09 Å and 1 Cr at 2.03 Å", "O5": "2 Ta at 1.90 and 2.25 Å and 1 Cr at 2.00 Å", "N": "2 Ta at 1.90 and 1.96 Å and 1 Cr at 1.99 Å"}, "shortest_distances_of_other_pairs_Å": {"Cr–Ta": 2.93, "Ta–Ta": 3.16}, "lowest_mixture_of_other_formulas": [{"formula": "CrTaO4", "space_group": "I4_1md", "share_of_atoms": 0.667, "formation_energy_eV_per_atom": -2.875, "structure_is_from": "the Materials Project"}, {"formula": "TaON", "space_group": "P2_1/c", "share_of_atoms": 0.333, "formation_energy_eV_per_atom": -2.229, "structure_is_from": "the Materials Project"}], "energy_above_that_mixture_meV_per_atom": 47}, "notes_on_the_results": {"notes": ["Through its 5 O and 1 N, Cr shares edges with 2 Ta, and corners with 8 Ta. Through its 4 O and 2 N, Ta1 shares edges with 1 Cr and 1 Ta, and corners with 4 Cr and 4 Ta (Ta–N/O–Ta 125 to 129°). Through its 6 O, Ta2 shares edges with 1 Cr and 1 Ta, and corners with 4 Cr and 4 Ta (Ta–O–Ta 133 to 134°).", "The formation energy is relative to Cr's fitted energy, bcc Ta, O₂'s fitted energy and N₂ molecules.", "Another structure of this formula, one from the Materials Project in space group Pmn2_1, lies 6 meV per atom below the crystal. That structure has a formation energy of −2.618 eV per atom and 11.2 Å³ per atom, and is listed with 18 atoms in its primitive cell. On its own mesh of k-points, that structure's gap is 1.9 eV in r²SCAN+U (a full calculation may find another magnetic order, and a gap that differs by about 1 eV).", "Occupations of the d shells' natural orbitals, out of 1 for each spin, with U = 1 eV on Cr: Cr, majority 0.98 × 2, 0.97, 0.34, 0.28 and minority 0.26, 0.22, 0.09, 0.08 × 2.", "The band gap is indirect, from a point near k = (0.15, 0, −0.34) to the zone-boundary point k = (0.5, 0.5, 0). The least direct gap lies at Γ. Here k is in the reciprocal axes of the conventional cell."]}, "run_times": {"relaxation_and_ground_state": ["The learned potential PET-OMat, first guess at the structure, which DFT may not use (18 atoms): 12 s on 4 vCPUs (AMD EPYC).", "r²SCAN+U single point, 8 runs (18 atoms): from 17 s (36 k-points, light settings) to 29 s (48 k-points, spin-polarised) on 4 vCPUs (Intel Xeon), summing to 2.7 min.", "r²SCAN+U single point, 12 runs (spin-polarised): from 8 s (36 atoms, 24 k-points, light settings) to 43 s (18 atoms, 180 k-points) on 16 vCPUs, summing to 3.8 min.", "r²SCAN+U relaxation (18 atoms, 48 k-points, spin-polarised, 6 steps): 16 s on 16 vCPUs (Intel Xeon).", "r²SCAN+U single point with band energies, 5 runs (18 atoms, spin-polarised): from 13 s (36 k-points, bands at 16 k-points) to 61 s (180 k-points, bands at 97 k-points) on 16 vCPUs, summing to 3.5 min.", "r²SCAN+U+SOC single point with band energies (18 atoms, 36 k-points, bands at 16 k-points): 37 s on 16 vCPUs (Intel Xeon).", "Together these used 2.4 vCPU-hours."]}}